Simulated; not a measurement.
{"formula": "BaZr2As2O", "space_group": "P4/mmm", "property": "Bader charges", "method": {"name": "r²SCAN, with Bader's analysis of the density", "program": "our DFT code", "known_error": "In our tests on over 100 crystals, our DFT code's and VASP's mean charges of an element differed by 0.01 e in the median, and by about 0.3 e at most, in perchlorates, where our DFT code's match a calculation with all the electrons."}, "notes": ["A Bader charge is not an oxidation state: in a salt it's usually smaller, and in an alloy it also counts how the atoms share the space.", "Our own script averages the atoms' charges, and gives any maximum of the density on a bond between two like atoms of a non-metal or metalloid to those atoms.", "Electrons between the atoms, as in an electride, count as an atom's unless the density has a maximum there."], "structure": {"cell": {"a": 4.304, "c": 7.486}, "sites": [["Ba", "1a", 0, 0, 0], ["Zr", "2e", 0, 0.5, 0.5], ["As", "2h", 0.5, 0.5, 0.25], ["O", "1b", 0, 0, 0.5]], "relaxed_in": "r²SCAN", "starting_structure": "a calculated one from the Alexandria database"}, "values": {"mean_charges_e": {"Ba": 1.4, "Zr": 1.67, "As": -1.65, "O": -1.44}, "mean_basin_volumes_Å3": {"Ba": 28.9, "Zr": 14.1, "As": 34.2, "O": 13.1}}, "ground_state": {"method": "r²SCAN", "program": "our DFT code", "energy_above_hull_meV_per_atom": 100, "magnetic_order": "none"}, "run_times": {"this_property": ["Our DFT code, r²SCAN single point with Bader charges (6 atoms, 640 k-points): 35 s on 4 vCPUs (Intel Xeon)."]}}